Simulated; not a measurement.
{"formula": "KNa11", "space_group": "P6/mmm", "property": "optical response and colour of a metal", "method": {"name": "r²SCAN", "program": "dft", "known_error": "In our tests on 21 metals, its reflectance near 633 nm missed the measured one by 4 percentage points in the median, but by 19 to 28 in copper, TiN and AuAl₂, and in an earlier test by 38 in VN."}, "notes": ["The spectrum is that of independent particles, without local fields or spin–orbit coupling. The free electrons' damping isn't calculated, but taken as 0.1 eV. The transitions between bands are smeared by 0.1 eV, and their lifetimes, which would smooth peaks and dips, are left out.", "A reflectance is a flat surface's at normal incidence, and the colour is that of its mirror reflection in daylight. They and ε are means over polarisations. The film is free-standing and has that mean ε, and the sunlight is AM1.5G. The sphere is far smaller than the wavelength, and a value for a range is a mean over photon energy.", "The lowest plasmon is taken as the first energy at which ε₁ rises through zero with an ε₂ under 2, or under 5 if that zero is sharp. The strongest peak of energy loss can lie far higher."], "structure": {"cell": {"a": 12.255, "c": 3.747}, "sites": [["K", "1a", 0, 0, 0], ["Na", "2c", "1/3", "2/3", 0], ["Na", "3f", 0.5, 0, 0], ["Na", "6m", 0.1799, 0.3598, 0.5]], "relaxed_in": "r²SCAN", "starting_structure": "a calculated one from the Alexandria database"}, "values": {"unscreened_plasma_energy_of_free_electrons_eV": 5.09, "least_unscreened_plasma_energy_over_polarisations_eV": 4.9, "polarisation_of_plasmon_and_onset": "along c", "lowest_plasmon_eV": 5.62, "interband_onset_eV": null, "reflectance_percent": {"450 nm": 94, "550 nm": 96, "633 nm": 96, "650 nm": 96}, "permittivity_at_633_nm": {"ε1": -7.9, "ε2": 0.49}, "interband_ε2": {"0.5 eV": 11, "0.75 eV": 2.8, "1 eV": 1.3, "1.25 eV": 0.74, "1.5 eV": 0.31, "2 eV": 0.14, "3 eV": 0.11, "5 eV": 0.05}, "plasmonic_quality_−ε1/ε2_at_633_nm": 16, "colour_CIELAB": {"L*": 98, "a*": 0, "b*": 1, "C*": 1}, "sunlight_absorbed_by_an_opaque_piece_percent": 4, "daylight_through_a_10_nm_film_percent": 84, "width_of_hyperbolic_range_eV": 0.0, "absorption_of_a_small_sphere_in_water_um2_per_um3": {"400 to 700 nm": 184, "700 to 1350 nm": 1.2}, "mean_interband_ε2_from_800_to_2500_nm": 2.1}, "ground_state": {"method": "r²SCAN", "program": "dft", "energy_above_hull_meV_per_atom": 16, "magnetic_order": "none"}, "notes_on_the_results": {"notes": ["The free electrons' plasma energy is 5.09 eV (4.9 across c and 5.4 along c). The plasmon is given for light polarised along c, where the crystal conducts best. With the transitions between bands, the lowest plasmon lies at 5.62 eV, where that polarisation's ε₁ rises through zero and ε₂, with the free electrons' part, is 0.06. By axis, the lowest plasmons are: 5.65 eV across c and 5.62 eV along c.", "For light polarised along c, the ε₂ of the transitions between bands is already over 1 at 0.3 eV, the lowest energy that is looked at, so no onset is given. But it falls under 1 higher up. Counting only energies below 5 eV, it stays there longest from 0.78 eV, and that stretch lasts up to 21 eV, as far as is looked. A clear window, in which it stays under 1 just above the plasmon, is looked for only where the plasmon lies under 5 eV.", "Between 0.5 and 5 eV, a small sphere of it in water absorbs with its most prominent peak at 2.73 eV, where its cross-section for each volume is 1222 μm² per μm³ and ε is −3.6 + 0.19i. The sphere's plasmon needs ε₁ near −3.5 and a small ε₂."]}, "run_times": {"this_property": ["r²SCAN single point with independent-particle optics (12 atoms, 192 k-points, 185 bands, k·p interpolation between the k-points): 2.0 min on 4 vCPUs (Intel Xeon)."]}}